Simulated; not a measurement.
{"material": "amorphous LaAlO₃", "defect": "As in place of Al", "method": "These results are calculated by density functional theory, in the hybrid HSE06 unless a key names another functional. The film is modelled by 6 periodic cells, with no surface, which were chosen from 8 for a low energy and a wide gap. First the learned potential PET-MAD-S 1.6 quenched them from the melt at about 60 K/ps, with springs to keep hot anions from pairing. r²SCAN then aged each by keeping whichever of over 100 local disturbances lowered it, and r²SCAN+rVV10 relaxed it to zero stress. Plain r²SCAN then relaxed its atoms once more. Each site is a random Al atom of a cell. The film only relaxes about the defect, and isn't melted or annealed with it, so an impurity that was there during growth may be bonded otherwise. Our plane-wave PAW DFT code relaxed each charge at fixed volume and spin, first in r²SCAN (500 eV) from distorted starts and from the neighbouring charges' structures, and then in HSE06 (450 eV) from the best of those, at the k-point (¼, ¼, ¼), with Γ too for the band edges. Spin–orbit coupling and zero-point motion are left out. Charged cells have Kumagai and Oba's correction, and vertical levels that of Gake et al., both in our own code, with the film's dielectric constants from perturbation theory in r²SCAN, at Γ in one to three of its cells.", "known_error": "In our tests, mostly on vacancies, H and main-group guests in oxides and nitrides, a site's thermodynamic level in HSE06 moved by 0.05 eV in VASP at the same structures (root mean square), by 0.2 in a cell four times as large, and by 0.2 with 60% more starts, which moved a mean of six sites by 0.1. Most hardly moved, and a few by 1 eV or more. Those starts moved HSE06's vertical levels by 0.4 eV, and formation energies in both HSE06 and r²SCAN by 0.2, apart from two sites in Si₃N₄. Where we compared them, HSE06's gaps of such cells lay from about 1.5 eV under measured ones (SiO₂ and AlN) to about 1 over (Nb₂O₅), so whether a level near an edge is in a real film's gap isn't settled.", "check_against_measurements": "In HSE06, eleven vertical levels in amorphous oxides were 0.9 eV from measured absorption, photoemission and detrapping energies (root mean square), which misses our bar of 0.6, though an absorption also has the attraction that these leave out. The error in a change was 1.2 eV, against 2.1 for predicting none. HSE06's thermodynamic levels in two silicate glasses failed against redox potentials in melts: under 80% of pairs were in order, and changes were worse than predicting none. A melt compensates each charge and these cells don't, and the errors follow the defect's charge, by about 1 eV for each unit.", "definitions": "A level is the Fermi level at which two relaxed charges are equal in energy, whatever barrier lies between them. A vertical level keeps the atoms of its first charge, and has no attraction between electron and hole. Each method's edges are its own highest filled and lowest empty levels of the same cell with nothing added. They can be tail states, and they and the film's own traps can lie on the miscoordinated atoms that a fast quench leaves. U is the level at which a charge gains an electron less that at which it loses one. It is given only at sites where every carrier is on or beside the defect, and the spin on the As changes in both steps with no bond between anions made or broken, so its mean needn't be the difference of the mean levels. A carrier counts as spread if under about half of it lies in a sphere of 15 atoms' volume. So small a cell can't hold a shallow, hydrogen-like state. A state with no unpaired electron is spin-restricted. Each method has its own state of each charge, which is the lowest that it found, except that one with a spread carrier has to be 0.7 eV lower to count, and one with a carrier trapped elsewhere 0.5 eV. Charges that weren't tried can be lower, as the film itself can trap further carriers. A bond is any contact within 0.45 Å of the covalent radii's sum that no third atom bridges at over 80°. Formation energies have the Fermi level at the method's own valence edge, and exchange atoms with black As and fcc Al. They leave out what the glass itself gained, where undoing the defect shows a gain. If the As held all the change, its formal valence would be the charge plus 3. An atom's spin or share is that in its Voronoi cell.", "charges_tried": ["+2", "+1", "0", "−1"], "site": "4 of 6", "place_angstrom": [2.06, 10.48, 10.51], "bonds_of_the_Al_that_was_there_in_r2scan": "O at 1.75, O at 1.75, O at 1.76, O at 1.80 Å", "the_host_cells_atoms_by_number_of_bonds_in_r2scan": {"Al": {"4": 18, "5": 3}, "La": {"5": 1, "6": 6, "7": 10, "8": 4}, "O": {"3": 24, "4": 37, "5": 2}}, "structure_before_relaxing_made_from_the_r2scan_host": {"lattice_angstrom": [[11.902, 0.351, 0.035], [0.346, 11.219, -0.423], [0.026, -0.409, 11.36]], "positions_angstrom": {"Al1": [9.3, 8.89, 8.03], "Al2": [11.75, 7.16, 7.25], "Al3": [11.86, 4.49, 6.2], "Al4": [4.35, 1.67, 6.8], "Al5": [8.43, 8.56, 0.82], "Al6": [2.98, 4.96, 9.39], "Al7": [7.0, 9.37, 9.69], "Al8": [3.85, 4.18, 2.3], "Al9": [6.9, 2.57, 5.66], "Al10": [3.5, 7.81, 3.26], "Al11": [11.81, 8.93, 9.89], "Al12": [4.44, 10.61, 8.64], "Al13": [4.52, 2.49, 10.44], "Al14": [7.47, 3.2, 0.11], "Al15": [6.92, 3.77, 2.6], "Al16": [9.24, 3.97, 4.76], "Al17": [11.14, 1.96, 3.05], "Al18": [3.44, 1.39, 0.8], "Al19": [4.9, 1.44, 3.65], "Al20": [9.99, 2.93, 9.36], "La21": [5.13, 9.78, 1.43], "La22": [1.77, 1.89, 4.65], "La23": [2.36, 7.33, 0.39], "La24": [8.06, 5.72, 7.54], "La25": [3.8, 4.68, 5.91], "La26": [9.76, 8.42, 4.97], "La27": [6.03, 10.13, 5.41], "La28": [9.62, 0.05, 11.1], "La29": [11.67, 9.86, 2.2], "La30": [1.97, 9.15, 6.77], "La31": [8.18, 0.57, 3.15], "La32": [9.5, 5.98, 2.02], "La33": [11.05, 5.88, 10.09], "La34": [6.25, 5.96, 11.46], "La35": [5.01, 7.25, 8.21], "La36": [10.38, 0.74, 6.16], "La37": [7.34, 1.38, 8.5], "La38": [1.22, 1.65, 8.37], "La39": [0.93, 6.02, 3.69], "La40": [6.2, 6.78, 4.0], "La41": [1.05, 3.59, 0.58], "O42": [6.67, 6.02, 9.24], "O43": [5.27, 9.36, 9.53], "O44": [6.36, 11.12, 3.05], "O45": [8.87, 2.27, 10.58], "O46": [7.46, 8.31, 5.11], "O47": [4.96, 0.54, 7.99], "O48": [7.23, 2.28, 1.58], "O49": [0.37, 2.91, 2.79], "O50": [3.19, 5.73, 7.82], "O51": [6.2, 2.88, 10.28], "O52": [7.64, 4.69, 0.99], "O53": [12.26, 10.57, 10.26], "O54": [4.11, 6.01, 10.33], "O55": [9.74, 10.0, 6.77], "O56": [2.66, 10.66, 8.82], "O57": [8.08, 4.72, 3.63], "O58": [3.86, 3.14, 0.79], "O59": [9.28, 10.05, 1.13], "O60": [11.23, 5.34, 0.81], "O61": [9.39, 4.5, 8.97], "O62": [1.52, 5.15, 10.35], "O63": [2.8, 2.41, 6.84], "O64": [12.05, 8.43, -0.02], "O65": [2.43, 5.17, 1.93], "O66": [9.97, 7.36, 7.38], "O67": [11.64, 3.03, 9.91], "O68": [3.3, 3.22, 9.47], "O69": [9.7, 1.56, 8.29], "O70": [3.51, 6.43, 4.32], "O71": [8.2, 3.64, 6.13], "O72": [6.38, 2.58, 3.97], "O73": [10.9, 7.7, 3.02], "O74": [7.8, 10.93, 9.62], "O75": [3.91, 0.74, 2.31], "O76": [11.94, 5.48, 7.62], "O77": [9.17, 7.18, 0.04], "O78": [2.93, 9.75, 0.13], "O79": [1.45, 4.36, 5.23], "O80": [5.48, 4.82, 2.44], "O81": [4.25, 0.88, 5.23], "O82": [11.83, 2.78, 6.47], "O83": [4.68, 8.94, 3.89], "O84": [0.63, 7.84, 8.44], "O85": [10.08, 10.42, 3.91], "O86": [5.85, 6.05, 6.28], "O87": [10.1, 9.11, 9.56], "O88": [4.31, 0.71, 10.6], "O89": [1.86, 8.15, 2.77], "O90": [4.45, 7.54, 1.73], "O91": [7.6, 8.51, 8.27], "O92": [3.75, 3.02, 3.64], "O93": [6.97, 8.97, -0.08], "O94": [0.71, -0.14, 6.87], "O95": [4.27, 9.36, 7.08], "O96": [5.56, 2.94, 6.74], "O97": [7.63, 7.64, 2.16], "O98": [1.78, 1.26, 0.33], "O99": [10.35, 1.06, 1.81], "O100": [12.06, 0.73, 3.94], "O101": [12.3, 7.82, 5.73], "O102": [7.41, 0.93, 6.06], "O103": [10.54, 5.09, 5.1], "O104": [9.74, 2.4, 4.11], "As105": [2.06, 10.48, 10.51]}}, "gap_in_hse06_ev": 5.37, "gap_in_r2scan_ev": 4.31, "levels": [{"charges": "+2/+1", "above_valence_edge_in_hse06_ev": 3.13, "below_conduction_edge_in_hse06_ev": 2.25, "above_valence_edge_in_r2scan_ev": 2.21}, {"charges": "+1/0", "above_valence_edge_in_hse06_ev": 1.42, "below_conduction_edge_in_hse06_ev": 3.95, "above_valence_edge_in_r2scan_ev": 0.68}, {"charges": "0/−1", "above_valence_edge_in_hse06_ev": 4.48, "below_conduction_edge_in_hse06_ev": 0.89, "above_valence_edge_in_r2scan_ev": 3.58}, {"charges": "+2/0", "above_valence_edge_in_hse06_ev": 2.27, "below_conduction_edge_in_hse06_ev": 3.1, "above_valence_edge_in_r2scan_ev": 1.44}], "vertical_levels": [{"from_charge": "+1", "to_charge": "+2", "above_valence_edge_in_hse06_ev": 0.24, "below_conduction_edge_in_hse06_ev": 5.13}, {"from_charge": "+1", "to_charge": "0", "above_valence_edge_in_hse06_ev": 3.63, "below_conduction_edge_in_hse06_ev": 1.74}, {"from_charge": "0", "to_charge": "+1", "above_valence_edge_in_hse06_ev": -0.11, "below_conduction_edge_in_hse06_ev": 5.49, "notes_on_hse06": ["Here it lies within the valence band."]}, {"from_charge": "−1", "to_charge": "0", "above_valence_edge_in_hse06_ev": 2.2, "below_conduction_edge_in_hse06_ev": 3.17}], "u_by_charge_in_hse06_ev": {"+1": -1.71, "0": 3.06}, "gained_by_the_glass_itself_in_hse06_ev": 0.02, "states_in_hse06": [{"charge": "+2", "unpaired_electrons": 0, "lowest_of_the_charges_tried_at_fermi_levels": "below 2.27 eV", "formation_energy_in_r2scan_ev": 1.97, "correction_included_in_hse06_ev": 0.67, "bonds_of_the_added_As": "O at 1.65, O at 1.69, O at 1.69, O at 1.70 Å", "unpaired_electrons_tried_in_either_method": [0], "starts": {"HSE06": 1, "r²SCAN": 9}, "largest_force_ev_per_angstrom": 0.03, "relaxed_positions_of_atoms_that_moved_over_0.15_angstrom": {"Al18": [3.63, 1.37, 0.8], "La21": [5.43, 9.67, 1.65], "La28": [9.49, 0.03, 11.19], "La38": [1.17, 1.81, 8.27], "O44": [6.44, 11.08, 3.2], "O75": [4.13, 0.64, 2.23], "O78": [2.85, 9.7, -0.03], "O98": [1.87, 1.11, 0.43]}}, {"charge": "+1", "unpaired_electrons": 1, "carriers": "on or beside the defect", "formation_energy_in_r2scan_ev": 4.18, "correction_included_in_hse06_ev": 0.22, "bonds_of_the_added_As": "O at 1.74, O at 1.78, O at 1.81, O at 1.84 Å", "atoms_with_most_spin": [{"atom": "As105", "spin": 0.35}, {"atom": "O53", "spin": 0.23, "from_the_added_atom_angstrom": 1.8, "bonds": "Al at 1.81, As at 1.84, La at 2.60 Å"}, {"atom": "O78", "spin": 0.23, "from_the_added_atom_angstrom": 1.8, "bonds": "As at 1.81, Al at 1.97, La at 2.56 Å"}], "unpaired_electrons_tried_in_either_method": [1], "starts": {"HSE06": 1, "r²SCAN": 18}, "largest_force_ev_per_angstrom": 0.029, "relaxed_positions_of_atoms_that_moved_over_0.15_angstrom": {"Al11": [11.87, 9.06, 9.79], "Al12": [4.58, 10.83, 8.91], "Al13": [4.44, 2.55, 10.61], "Al18": [3.43, 1.11, 0.84], "La21": [5.39, 9.75, 1.62], "La35": [4.89, 7.2, 8.12], "O43": [5.31, 9.34, 9.25], "O44": [6.43, 11.12, 3.22], "O51": [6.1, 3.0, 10.4], "O53": [12.23, 10.83, 9.8], "O55": [9.91, 9.97, 6.79], "O58": [3.69, 2.98, 0.91], "O59": [9.1, 10.12, 1.14], "O64": [12.28, 8.89, 0.02], "O68": [3.19, 3.21, 9.61], "O75": [4.03, 0.72, 2.4], "O77": [9.3, 7.28, 0.04], "O78": [3.44, 10.41, 0.12], "O83": [4.81, 8.84, 3.78], "O90": [4.38, 7.57, 1.59], "O95": [4.15, 8.99, 6.65], "O97": [7.52, 7.67, 2.05], "O98": [1.72, 1.2, 0.15]}}, {"charge": "0", "unpaired_electrons": 0, "carriers": "on or beside the defect", "lowest_of_the_charges_tried_at_fermi_levels": "above 2.27 eV and below 4.48 eV", "formation_energy_in_r2scan_ev": 4.86, "bonds_of_the_added_As": "O at 1.73, O at 1.77, O at 1.80, La at 3.07 Å", "unpaired_electrons_tried_in_either_method": [0, 2], "starts": {"HSE06": 2, "r²SCAN": 22}, "largest_force_ev_per_angstrom": 0.04, "relaxed_positions_of_atoms_that_moved_over_0.15_angstrom": {"Al11": [12.02, 9.07, 9.82], "Al12": [4.48, 10.84, 8.8], "La21": [5.29, 9.72, 1.57], "La29": [11.56, 9.81, 2.33], "La30": [2.09, 9.24, 6.7], "O43": [5.29, 9.39, 9.28], "O47": [5.07, 0.44, 7.93], "O53": [12.52, 10.73, 10.2], "O56": [2.84, 10.82, 8.3], "O64": [12.2, 8.66, -0.02], "O66": [10.09, 7.39, 7.46], "O70": [3.62, 6.29, 4.23], "O78": [3.06, 9.92, 0.08], "O83": [4.8, 8.82, 3.75], "O84": [0.78, 7.9, 8.41], "O87": [10.31, 9.26, 9.53], "O91": [7.74, 8.44, 8.32], "O95": [4.34, 8.89, 6.58], "O98": [1.81, 1.24, 0.5], "As105": [1.61, 10.39, 11.67]}}, {"charge": "−1", "unpaired_electrons": 1, "carriers": "on or beside the defect", "lowest_of_the_charges_tried_at_fermi_levels": "above 4.48 eV", "formation_energy_in_r2scan_ev": 8.44, "correction_included_in_hse06_ev": 0.01, "bonds_of_the_added_As": "O at 1.79, O at 1.88, O at 2.06, La at 3.22 Å", "atoms_with_most_spin": [{"atom": "As105", "spin": 0.56}, {"atom": "O78", "spin": 0.12, "from_the_added_atom_angstrom": 1.9, "bonds": "As at 1.88, Al at 1.88, La at 2.37 Å"}], "other_minima": [{"uncorrected_energy_over_this_in_hse06_ev": 0.05, "unpaired_electrons": 1}], "unpaired_electrons_tried_in_either_method": [1], "starts": {"HSE06": 2, "r²SCAN": 30}, "largest_force_ev_per_angstrom": 0.011, "relaxed_positions_of_atoms_that_moved_over_0.15_angstrom": {"Al11": [11.88, 9.07, 9.78], "Al12": [4.48, 10.82, 8.81], "Al13": [4.46, 2.53, 10.59], "Al18": [3.51, 1.05, 0.8], "La21": [5.42, 9.76, 1.65], "La38": [1.18, 1.48, 8.43], "O43": [5.27, 9.35, 9.24], "O44": [6.49, 11.09, 3.3], "O47": [5.06, 0.41, 7.93], "O53": [12.13, 10.81, 10.01], "O56": [2.83, 10.78, 8.35], "O58": [3.73, 2.98, 0.88], "O64": [12.14, 8.56, -0.12], "O75": [4.28, 0.82, 2.32], "O78": [3.57, 10.41, 0.33], "O83": [4.81, 8.82, 3.77], "O94": [0.67, -0.1, 6.73], "O95": [4.28, 8.87, 6.58], "O97": [7.53, 7.67, 2.05], "O102": [7.55, 1.01, 6.15], "As105": [1.76, 10.23, 11.33]}}]}